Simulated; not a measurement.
{"material": "amorphous SiO₂/largely crystalline HfO₂ with an oxide layer of 75% Ba and 25% La", "family": "dipole layers between amorphous silica and largely crystalline hafnia", "design": {"dopant": "Ba", "codopant": "La", "share": 25}, "added_cations_1e14_per_cm2": {"Ba": 5.44, "La": 1.81}, "method": "Learned potentials made this structure. NEP89 quenched the two films, and PET-MAD relaxed them, and then, with every mass set to 25 u, melted the middle of the stack at 5000 K, held it at 3200 K for 4.5 ps, cooled it to 1400 K in 9 ps and then to 100 K, and relaxed it. r²SCAN at 500 eV (PAW, Γ point, dipole correction) then relaxed it for up to 12 steps, towards 0.12 eV/Å. Atoms tagged 0 stayed where the potentials put them, and those tagged 2 moved as one body. The undoped stacks' and crystalline oxides' values were calculated beforehand in the DFT code, with the same PAW files. A threshold shift is the vacuum step of a blank, which is the same stack with a layer of HfO₂, less this stack's.", "check_against_measurements": "This method missed its check: for six elements, differences between mean shifts were 0.32 V off, where 0.25 was allowed and predicting no change gives 0.44. That supports a large change's direction, and not its size. The other quantities are unchecked. No measured shift was compared for Ba.", "limits": "There is no silicon channel, gate metal or fixed charge, and the layer was put at the interface by hand. The potentials have no explicit long-range electrostatics. PET-MAD's energies favour large dipoles more than r²SCAN's do, so it probably exaggerates differences between layers. The slab's free faces can set its gap. The melt's height is fixed by an assumed volume for each oxide, which the added thickness mostly repeats.", "note": "This is one small glass. Its step scatters from glass to glass by 0.6 to 1.2 V, depending on the layer, so only the mean of many is a prediction. A state's shares are as the DFT code divides it among the atoms, and another division would give other shares.", "zero_of_the_shifts": "The blank only adds HfO₂ to HfO₂, which should shift nothing, yet its vacuum step lies 0.26 ± 0.05 V from that of the stack with no layer, for an unknown cause. So the zero of these shifts is unsure by about that much, and those from the blank were mostly more negative than the measured ones.", "threshold_shift_of_all_cells_V": {"mean": -1.266, "standard_error": 0.076, "cells": 128, "mean_from_the_stack_with_no_layer": -1.001}, "r2SCAN": {"vacuum_step_hafnia_less_silica_eV": -0.727, "slab_gap_eV": 3.924, "highest_filled_state_shares": {"O": 0.94, "Si": 0.04, "Hf": 0.0, "Ba": 0.02, "La": 0.0}, "lowest_empty_state_shares": {"O": 0.39, "Si": 0.0, "Hf": 0.61, "Ba": 0.0, "La": 0.0}, "threshold_shift_V": -0.953, "largest_force_left_eV_per_angstrom": 0.114, "dopants": {"Ba": {"effective_coordination_number": 5.19, "oxygen_bond_angstrom": 2.676, "share_of_its_oxygens_on_Si": 0.58, "share_of_its_oxygens_on_Hf": 0.42}, "La": {"effective_coordination_number": 5.09, "oxygen_bond_angstrom": 2.381, "share_of_its_oxygens_on_Si": 0.18, "share_of_its_oxygens_on_Hf": 0.82}}, "Si_O_Si_bridges": 44, "oxygens_on_one_Si": 8, "O_O_bonds": 0}, "structure_from_the_learned_potentials": {"cell_angstrom": [10.5, 10.5, 30.0], "elements": "O O Si O O Si O Si Si O O O Si O O O O O O O O O O Si O O O O O Si Si O Si Si O O O O Si O O O O Si Si O Si Si Si O O Si Si O Si O O O Si O O O Si O Si O O Si O O O Si O O Hf O O O Hf O Hf O O O O O O Hf O O Hf O O O O O Hf O Hf O Hf O Hf O Hf Hf O Hf Hf Hf O Hf O O Hf O O Hf O Hf O Hf O O O O O O O O Hf Hf O Hf O O O O Hf O Hf O O O Ba Ba La Ba O Ba Ba O O O La O Ba O O O O", "tags": "10111001000001111011110001100110010111100010001010000010110100100001101012122121121112211211112112221122221222212121212211221221111211122221121211111111111111111", "positions_angstrom": [[7.817, 10.369, 13.751], [4.267, 9.809, 8.943], [1.82, 0.812, 11.515], [1.539, 6.052, 14.29], [0.691, 1.999, 11.427], [1.011, 0.326, 6.896], [6.202, 9.382, 7.023], [7.768, 1.433, 13.337], [4.406, 6.244, 7.364], [1.91, 1.123, 5.794], [3.037, 5.492, 7.755], [6.726, 3.792, 5.335], [10.164, 8.204, 6.783], [1.15, 6.545, 10.203], [9.354, 1.798, 13.315], [2.1, 0.412, 13.001], [9.075, 3.606, 11.414], [7.624, 4.59, 7.753], [1.718, 9.842, 10.611], [3.663, 8.482, 14.462], [0.248, 3.897, 13.452], [3.026, 1.254, 10.396], [8.337, 10.475, 8.013], [10.288, 6.881, 9.324], [7.386, 8.302, 9.062], [2.016, 4.123, 9.532], [7.678, 8.805, 11.662], [5.408, 3.419, 7.617], [9.9, 5.67, 8.318], [4.839, 8.92, 13.439], [7.759, 8.806, 13.287], [10.489, 1.35, 7.601], [3.357, 1.663, 6.321], [2.289, 5.38, 10.532], [8.288, 2.269, 6.681], [2.121, 4.775, 12.016], [4.964, 5.376, 12.823], [2.686, 3.638, 14.461], [7.608, 7.661, 10.526], [9.252, 4.658, 5.831], [2.946, 2.609, 7.602], [0.332, 9.541, 6.17], [3.742, 6.088, 10.541], [2.288, 4.052, 7.93], [7.985, 3.82, 6.363], [8.599, 2.178, 9.317], [7.878, 2.824, 10.622], [4.647, 9.438, 7.402], [2.81, 10.394, 9.457], [0.233, 6.815, 6.148], [1.908, 10.267, 8.12], [6.268, 4.406, 8.606], [8.918, 1.454, 7.919], [4.84, 5.424, 5.999], [1.74, 4.616, 13.601], [10.433, 8.205, 8.397], [5.04, 10.448, 13.126], [6.631, 3.748, 10.054], [7.622, 9.087, 7.676], [9.112, 7.005, 10.437], [4.16, 0.255, 6.549], [5.475, 5.844, 8.573], [10.154, 2.828, 12.379], [4.175, 7.852, 7.155], [10.364, 5.351, 6.786], [8.543, 8.26, 6.623], [1.026, 4.237, 6.929], [4.944, 6.451, 11.663], [6.429, 6.63, 10.93], [4.233, 2.712, 5.405], [7.245, 1.809, 11.761], [5.255, 3.833, 6.02], [9.168, 4.316, 17.24], [6.684, 0.797, 24.605], [6.946, 2.547, 20.539], [6.687, 4.297, 24.615], [1.433, 0.795, 24.605], [5.548, 0.81, 20.987], [2.728, 9.538, 24.236], [5.811, 4.324, 17.137], [6.757, 5.892, 20.557], [9.454, 2.545, 22.846], [3.155, 2.599, 18.959], [2.836, 0.85, 20.663], [4.118, 7.683, 17.273], [9.126, 7.797, 24.657], [6.732, 6.044, 22.653], [4.542, 4.194, 18.696], [8.402, 2.622, 19.077], [6.729, 9.547, 22.648], [1.651, 6.02, 20.58], [0.464, 2.526, 18.911], [3.1, 9.563, 18.988], [2.893, 7.601, 20.437], [6.733, 2.554, 22.651], [0.463, 6.001, 18.952], [9.501, 4.41, 19.233], [1.481, 6.041, 22.653], [2.731, 2.541, 24.239], [6.685, 7.798, 24.606], [6.852, 9.733, 20.554], [8.059, 4.312, 20.749], [7.98, 9.544, 24.232], [4.201, 9.54, 22.846], [0.067, 0.795, 23.132], [7.981, 2.543, 24.236], [5.266, 6.063, 19.201], [7.981, 6.044, 24.238], [2.73, 6.039, 24.241], [0.066, 7.794, 23.132], [3.874, 7.791, 24.663], [4.176, 0.83, 19.034], [3.879, 4.289, 24.665], [3.116, 4.58, 17.336], [5.315, 7.791, 23.135], [0.311, 7.854, 20.964], [4.203, 6.042, 22.852], [9.525, 0.804, 19.191], [1.433, 7.791, 24.608], [0.07, 4.294, 23.136], [2.855, 4.493, 20.403], [1.684, 9.606, 20.505], [9.125, 0.792, 24.657], [9.452, 9.545, 22.84], [5.736, 2.34, 18.864], [3.873, 0.786, 24.659], [1.483, 2.551, 22.652], [3.483, 0.97, 17.085], [0.313, 4.269, 20.99], [8.111, 0.827, 20.72], [4.447, 7.974, 19.123], [5.32, 4.294, 23.139], [0.338, 0.779, 20.982], [1.762, 2.639, 20.497], [5.564, 4.185, 20.926], [4.206, 2.544, 22.852], [1.479, 9.542, 22.649], [9.129, 4.292, 24.659], [5.315, 0.792, 23.133], [5.924, 7.856, 20.932], [9.79, 7.794, 18.972], [1.436, 4.294, 24.614], [8.374, 9.221, 19.339], [9.453, 6.044, 22.849], [2.306, 9.235, 16.536], [7.524, 9.27, 16.609], [7.446, 2.781, 16.85], [9.63, 6.0, 15.334], [6.95, 2.283, 14.413], [4.405, 5.9, 15.394], [1.617, 8.223, 12.74], [6.328, 8.273, 13.966], [0.438, 9.65, 18.907], [8.347, 6.351, 19.369], [2.059, 2.782, 16.839], [8.807, 0.744, 17.323], [4.542, 2.334, 12.94], [5.677, 9.683, 18.879], [8.98, 8.007, 13.906], [4.473, 7.979, 12.094], [9.638, 7.864, 17.043]]}, "structure_after_r2SCAN": {"cell_angstrom": [10.5, 10.5, 30.0], "elements": "O O Si O O Si O Si Si O O O Si O O O O O O O O O O Si O O O O O Si Si O Si Si O O O O Si O O O O Si Si O Si Si Si O O Si Si O Si O O O Si O O O Si O Si O O Si O O O Si O O Hf O O O Hf O Hf O O O O O O Hf O O Hf O O O O O Hf O Hf O Hf O Hf O Hf Hf O Hf Hf Hf O Hf O O Hf O O Hf O Hf O Hf O O O O O O O O Hf Hf O Hf O O O O Hf O Hf O O O Ba Ba La Ba O Ba Ba O O O La O Ba O O O O", "tags": "10111001000001111011110001100110010111100010001010000010110100100001101012122121121112211211112112221122221222212121212211221221111211122221121211111111111111111", "positions_angstrom": [[7.81, 10.421, 13.695], [4.267, 9.809, 8.943], [1.825, 0.881, 11.482], [1.586, 6.116, 14.186], [0.665, 2.035, 11.373], [1.011, 0.326, 6.896], [6.202, 9.382, 7.023], [7.76, 1.478, 13.283], [4.406, 6.244, 7.364], [1.91, 1.123, 5.794], [3.037, 5.492, 7.755], [6.726, 3.792, 5.335], [10.164, 8.204, 6.783], [1.167, 6.567, 10.167], [9.347, 1.858, 13.289], [2.113, 0.532, 12.977], [9.074, 3.652, 11.375], [7.624, 4.59, 7.753], [1.722, 9.893, 10.609], [3.611, 8.617, 14.248], [0.27, 3.948, 13.396], [3.021, 1.304, 10.347], [8.337, 10.475, 8.013], [10.288, 6.881, 9.324], [7.386, 8.302, 9.062], [2.002, 4.124, 9.516], [7.653, 8.872, 11.583], [5.408, 3.419, 7.617], [9.9, 5.67, 8.318], [4.818, 9.004, 13.248], [7.714, 8.869, 13.204], [10.489, 1.35, 7.601], [3.357, 1.663, 6.321], [2.302, 5.4, 10.483], [8.288, 2.269, 6.681], [2.142, 4.788, 11.952], [4.969, 5.394, 12.735], [2.734, 3.708, 14.361], [7.618, 7.67, 10.515], [9.252, 4.658, 5.831], [2.946, 2.609, 7.602], [0.332, 9.541, 6.17], [3.76, 6.078, 10.457], [2.288, 4.052, 7.93], [7.985, 3.82, 6.363], [8.599, 2.178, 9.317], [7.886, 2.849, 10.602], [4.647, 9.438, 7.402], [2.818, 10.416, 9.454], [0.233, 6.815, 6.148], [1.908, 10.267, 8.12], [6.268, 4.406, 8.606], [8.918, 1.454, 7.919], [4.84, 5.424, 5.999], [1.76, 4.669, 13.527], [10.433, 8.205, 8.397], [5.058, 10.51, 12.866], [6.626, 3.754, 10.047], [7.622, 9.087, 7.676], [9.124, 7.015, 10.441], [4.16, 0.255, 6.549], [5.475, 5.844, 8.573], [10.155, 2.877, 12.343], [4.175, 7.852, 7.155], [10.364, 5.351, 6.786], [8.543, 8.26, 6.623], [1.026, 4.237, 6.929], [4.95, 6.466, 11.576], [6.465, 6.618, 10.905], [4.233, 2.712, 5.405], [7.265, 1.819, 11.71], [5.255, 3.833, 6.02], [9.265, 4.526, 17.058], [6.807, 1.063, 24.366], [7.074, 2.809, 20.316], [6.81, 4.562, 24.376], [1.556, 1.061, 24.367], [5.66, 1.069, 20.742], [2.851, 9.803, 23.998], [5.911, 4.573, 16.907], [6.868, 6.166, 20.321], [9.577, 2.81, 22.607], [3.322, 2.849, 18.786], [2.955, 1.103, 20.46], [4.247, 7.985, 17.035], [9.249, 8.062, 24.419], [6.855, 6.309, 22.415], [4.673, 4.451, 18.493], [8.562, 2.872, 18.906], [6.852, 9.812, 22.409], [1.77, 6.272, 20.344], [0.617, 2.75, 18.674], [3.239, 9.833, 18.782], [3.002, 7.847, 20.176], [6.856, 2.819, 22.413], [0.574, 6.252, 18.713], [9.603, 4.685, 19.04], [1.604, 6.307, 22.415], [2.854, 2.806, 24.0], [6.808, 8.064, 24.368], [6.97, 9.989, 20.327], [8.161, 4.59, 20.532], [8.103, 9.809, 23.993], [4.324, 9.805, 22.607], [0.19, 1.06, 22.893], [8.104, 2.808, 23.997], [5.395, 6.334, 18.946], [8.104, 6.309, 24.0], [2.853, 6.304, 24.002], [0.189, 8.059, 22.894], [3.997, 8.056, 24.425], [4.319, 1.084, 18.847], [4.002, 4.555, 24.427], [3.211, 4.862, 17.193], [5.438, 8.057, 22.897], [0.432, 8.114, 20.726], [4.326, 6.307, 22.614], [9.636, 1.047, 18.994], [1.556, 8.056, 24.37], [0.193, 4.56, 22.897], [2.968, 4.753, 20.185], [1.813, 9.866, 20.277], [9.248, 1.057, 24.418], [9.575, 9.811, 22.601], [5.893, 2.585, 18.626], [3.996, 1.051, 24.42], [1.606, 2.816, 22.414], [3.638, 1.217, 16.887], [0.426, 4.523, 20.751], [8.218, 1.077, 20.513], [4.569, 8.239, 18.883], [5.443, 4.559, 22.901], [0.455, 1.04, 20.75], [1.886, 2.891, 20.276], [5.679, 4.448, 20.674], [4.329, 2.809, 22.613], [1.602, 9.808, 22.411], [9.252, 4.558, 24.421], [5.438, 1.057, 22.895], [6.027, 8.121, 20.697], [9.933, 8.054, 18.76], [1.559, 4.559, 24.375], [8.514, 9.465, 19.152], [9.576, 6.31, 22.611], [2.389, 9.546, 16.334], [7.604, 9.469, 16.46], [7.534, 2.99, 16.68], [9.729, 6.199, 15.276], [6.907, 2.329, 14.324], [4.44, 6.108, 15.252], [1.545, 8.298, 12.712], [6.276, 8.351, 13.855], [0.579, 9.916, 18.672], [8.469, 6.626, 19.144], [2.166, 2.998, 16.696], [8.874, 0.969, 17.145], [4.568, 2.447, 12.838], [5.82, 9.936, 18.634], [8.947, 8.073, 13.79], [4.477, 7.999, 11.945], [9.8, 8.157, 16.835]]}, "run_times": ["melt and quench of 2 cells with the learned potential PET-MAD, 64 runs (161 atoms): 2,527 to 5,559 s each on 4 vCPUs (AMD EPYC, Intel Xeon).", "r²SCAN relaxation, 128 runs (161 atoms): 138 to 1,475 s each on 16 vCPUs (AMD EPYC, Intel Xeon).", "HSE06 single point, 4 runs (161 atoms): 414 to 770 s each on 16 vCPUs (AMD EPYC, Intel Xeon)."]}